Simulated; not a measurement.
{"formula": "Cd3ZnSe4", "space_group": "P-43m", "property": "point defect", "of": {"defect": "Li on Cd's site"}, "method": {"name": "HSE06 supercell at one k-point, with the atoms held where r²SCAN+rVV10 left them after a search in PBEsol, and corrected for its size", "program": "VASP 6.6.1, with our DFT code for the band gap and the permittivities, and pydefect 0.10.1 for the correction", "known_error": "Only two deep acceptors' levels were checked, which were 0.06 and 0.13 eV deeper than measured; it binds localised holes less deeply than our study in r²SCAN, by up to 2 eV in the widest gaps."}, "notes": ["Charges from +1 to −1 were calculated, in a supercell of 48 atoms whose images lie 10.4 Å apart. There, at one mean-value k-point, away from Γ, VASP relaxed eight defect structures with PBEsol, and then, with r²SCAN+rVV10, the best at each charge that the defect held. A relaxation stops, often at its first step in the second functional, once it is predicted to gain under 4 meV more in the first or 8 meV in the second, and that gain is counted. One that runs out of steps may have up to 50 meV left. The size correction (after Kumagai and Oba) uses a static permittivity of 9.8.", "This Li has no valence electron left to give once the defect's charge is −1, so at +1 the further holes are on the host's atoms, some of which may have formed a new bond. Only the nearest neighbours are listed, so longer bonds may be left out.", "The remaining notes are on the crystal's structure and ground state.", "The gap in r²SCAN+rVV10 is typically 20 to 30% too narrow, by our tests."], "caution": "Some of these results are doubtful; see the notes after them.", "structure": {"cell": {"a": 5.984}, "sites": [["Cd", "3c", 0, 0.5, 0.5], ["Zn", "1a", 0, 0, 0], ["Se", "4e", 0.2376, 0.2376, 0.2376]], "relaxed_in": "r²SCAN+rVV10", "starting_structure": "a calculated one from the Materials Project"}, "values": {"host_band_gap_eV": 1.7, "stable_charges": [1, 0, -1], "further_charges_may_be_stable": true, "transition_levels": [{"charges": "+1/0", "above_valence_band_eV": 0.02, "below_conduction_band_eV": 1.68}, {"charges": "0/-1", "above_valence_band_eV": 0.11, "below_conduction_band_eV": 1.59, "kind": "shallow acceptor"}]}, "ground_state": {"method": "r²SCAN+rVV10", "program": "our DFT code", "energy_above_hull_meV_per_atom": 9, "magnetic_order": "none"}, "notes_on_the_results": {"notes": ["VASP then ran HSE06 on four of the defect's structures and on the perfect cell, with the atoms held. Those are the states that were stable in r²SCAN or might become so, and the hybrid hasn't tested any other charge. The valence-band top is the perfect cell's highest level, moved by r²SCAN's step from its k-point to the true top, and the gap of 1.7 eV is HSE06's by our DFT code.", "As the Fermi level rises through the gap, the defect's charge goes from +1 to 0, then −1. (+1/0) lies 0.02 eV above the valence-band top and 1.68 eV below the conduction-band bottom. (0/−1) is shallow: no deeper state of its hole was found, and a hydrogen-like model with a calculated band mass of 0.77 free-electron masses binds it by roughly 0.11 eV.", "Counting from the valence-band top, the study from r²SCAN+rVV10's energies, in the same gap, has (0/−1) at 0.13 eV. That study's energy at a charge of 0 isn't plain r²SCAN's, whose self-interaction tends to spread a carrier. The trapped hole's energy is taken from its orbital, as calculated in the same structure without that carrier.", "At a charge of −1, it has 4 Se at 2.53 Å, where Cd had 4 Se at 2.64 Å. At a charge of +1, it has 4 Se at 2.41 to 2.54 Å, where Cd had 4 Se at 2.64 Å, and lies 0.4 Å off the site, and 2 Se atoms have moved 0.9 Å off their sites.", "These further numbers aren't settled. Another state at a charge of 0 isn't counted, since a carrier has a wide orbital, which in so small a cell gains too much by exchange with itself. If it is counted, then by HSE06's own states, at +1, 0 and −1, (0/−1) lies 0.08 eV inside the valence band. The energy of so spread a hole depends on the cell. At its one k-point, the perfect crystal's highest filled level lies 0.40 eV below the valence-band top, and the hole gains up to 0.10 eV by exchange with itself.", "No starting structure put a second hole into the first one's distortion, so a state with two may lie lower than any here, which would deepen its level or add one.", "A shallow level's depth isn't the hybrid's own, since the model takes its mass and permittivity from the study in r²SCAN. The level (+1/0) lies so near the valence-band top that the charge +1 may not be stable."]}, "run_times": {"this_property": ["Our DFT code, r²SCAN single point, 2 runs (8 atoms): 8 s (54 k-points) and 8 s (256 k-points) on 4 vCPUs (AMD EPYC).", "Our DFT code, r²SCAN single point with band energies, 3 runs (8 atoms): from 5 s (5×5×5 k-mesh, bands at 4 k-points) to 9 s (54 k-points, bands at 19 k-points) on 4 vCPUs (AMD EPYC), summing to 21 s.", "Our DFT code, HSE06 single point (8 atoms, 5×5×5 k-mesh): 32 s on 16 vCPUs (AMD EPYC).", "Our DFT code, r²SCAN DFPT Γ-point phonons, permittivity and Born charges with their ground state (8 atoms, 108 k-points, 500-point k-mesh for the density and further k-points of its own for the field's response): 44 s on 16 vCPUs (AMD EPYC).", "pydefect, finite-size charge corrections, 15 runs: 2 to 3 s each on 4 vCPUs, summing to 36 s.", "Its runs, timed or not, include those on the perfect crystal, and the semilocal search for the defect's structures."]}}